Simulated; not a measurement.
{"formula": "Ti3OCl7", "space_group": "Cm", "property": "magnetic ground state among collinear orders", "method": {"name": "r²SCAN+U+rVV10 (U = 1.4 eV on Ti)", "program": "dft", "known_error": "On oxides and halides with a U in our tests, it told rightly whether a magnet has a net moment or is an antiferromagnet in 158 of 184, missed measured ordered moments by 0.3 μB on average, and gave an order to 10 of 11 that really have none. Its competing phases and elements may have used any of our builds. Put on one zero, their energies agreed within 0.13 meV per atom in nine of ten, but about one magnetic run in fifty ended in another state."}, "notes": ["The moments are spins alone, and a site's is that within a sphere whose radius is about 0.4 of its atom's shortest bond.", "A label such as Ti2 counts that element's sites, in the structure's order.", "In our tests on five chlorides and bromides, the gap in r²SCAN with a U was up to 1.5 eV too narrow.", "A U can give moments to a compound with one d electron that really has none, as it does the metal SrVO₃, and VO₂, whose ions really pair.", "With a U, an order of the d orbitals can distort a crystal far more than it really does."], "caution": "Some of these results are doubtful; see the notes after them.", "structure": {"cell": {"a": 12.005, "b": 6.916, "c": 5.778, "beta": 90.48}, "sites": [["Ti", "2a", 0, 0, 0], ["Ti", "4b", 0.2332, 0.2275, 0.9909], ["O", "2a", 0.1618, 0, 0.8744], ["Cl", "2a", 0.3248, 0, 0.2545], ["Cl", "2a", 0.6611, 0, 0.7623], ["Cl", "2a", 0.8232, 0, 0.2358], ["Cl", "4b", 0.0745, 0.2465, 0.2537], ["Cl", "4b", 0.4077, 0.2569, 0.7649]], "relaxed_in": "r²SCAN+U+rVV10 (U = 1.4 eV on Ti)", "starting_structure": "a calculated one from the Alexandria database"}, "values": {"magnetic_order": "antiferromagnetic", "kind_of_order_is_decided_in_this_method": true, "net_moment_μB_per_formula_unit": 0.0, "site_moments_μB": {"Ti2": [0.67, -0.67], "Ti1": [0.73, -0.73], "O": [0.05, -0.05]}, "list_of_orders": [{"order": "spins opposed in none of the Ti2–Ti2 pairs at 3.13 Å, all of the Ti1–Ti2 pairs at 3.22 Å, none at 3.72 Å and none of the Ti2–Ti2 pairs at 5.78 Å", "energy_meV_per_magnetic_atom": -1.3}, {"order": "spins opposed in none of the Ti2–Ti2 pairs at 3.13 Å, all of the Ti1–Ti2 pairs at 3.22 Å, none at 3.72 Å and all of the Ti2–Ti2 pairs at 5.78 Å", "energy_meV_per_magnetic_atom": -1.2}, {"order": "the ground state's order (spins opposed in none of the Ti2–Ti2 pairs at 3.13 Å, all of the Ti1–Ti2 pairs at 3.22 Å, half at 3.72 Å and all of the Ti2–Ti2 pairs at 5.78 Å)", "energy_meV_per_magnetic_atom": -1.1}, {"order": "parallel spins", "energy_meV_per_magnetic_atom": 0}, {"order": "spins opposed in all of the Ti2–Ti2 pairs at 3.13 Å, half of the Ti1–Ti2 pairs at 3.22 Å, half at 3.72 Å and none of the Ti2–Ti2 pairs at 5.78 Å", "energy_meV_per_magnetic_atom": 1.2}]}, "ground_state": {"method": "r²SCAN+U+rVV10", "program": "dft", "energy_above_hull_meV_per_atom": 49}, "notes_on_the_results": {"notes": ["By their coarse meshes of k-points, the list's energies can be several meV off.", "The crystal's relaxation began in space group P3m1 with 11 atoms in the primitive cell, and didn't keep that symmetry.", "Spins are parallel out to 3.15 Å, and opposed in all of the Ti1–Ti2 pairs at 3.21 Å and in half at 3.72 Å.", "This is the lowest state found from 18 collinear starts. The list's distances and energies, per Ti, are from rougher runs with fewer k-points, on the structure relaxed from parallel spins. With the two compared states relaxed and with the full k-points, this state lies 2.4 meV per Ti below parallel spins. The order that is lowest in the list has no final run to set against this one, so the pattern of the opposed spins is in doubt. The list leaves out further states, from −1.0 up.", "The electrons with a U may settle in several states, and this is the lowest that a search found in this cell. The orbitals with a U have less symmetry than the starting structure, and the atoms were free to follow. A run that starts from free atoms' orbitals, with high parallel spins, ends instead in another insulating state. That lies 35 meV per atom above the lowest state that a search of the orbitals finds, with both on a starting guess that a learned potential had relaxed and DFT hadn't."]}}